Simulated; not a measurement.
{"molecule": "SiBr3", "what": "The cross section and rate for the ionisation of tribromosilyl radical by electrons, with its polarisability, in the gas", "formula": "Br3Si", "about": "Each species is calculated as one molecule in vacuum, in its lowest form found. Molecules are chosen to fill series, and some have never been made.", "series": ["The ions of MBr3, in the gas", "The ions of SiBr2X, in the gas", "The ions of SiX3, in the gas", "The ions of SiH₃₋ₙBrₙ, in the gas", "The ions of SiMe₃₋ₙBrₙ, in the gas", "The ions of SiF₃₋ₙBrₙ, in the gas", "The ions of SiCl₃₋ₙBrₙ, in the gas", "The ions of SiBrₙ, in the gas", "The ions of SiBr₃₋ₙIₙ, in the gas", "The ions of SiBr₃₋ₙ(NMe2)ₙ, in the gas", "The ions of SiBr₃₋ₙ(OMe)ₙ, in the gas"], "method": {"structure": "The lowest form found of the neutral, a doublet, from starts that the learned potential OrbMol-v2 proposed. It was relaxed in ωB97X-D3(BJ), in PySCF.", "cross_section": "The binary-encounter-Bethe (BEB) model of Kim and Rudd (Phys. Rev. A 50, 3954), a formula with no fitted constant, on the binding and kinetic energies of Hartree–Fock orbitals from PySCF 2.15.1. Those are in def2-TZVP. The level with the largest share (92%) of the orbital that ωB97X-D3(BJ)'s ion lacks is moved to ωB97M-V's vertical ionisation energy, as is any that lies above that, and the others keep Hartree–Fock's energies, which are often too deep. The rates depend strongly on those levels, so they're rougher than the peak. It's the total over all the ions that a collision gives, but leaves out excitation followed by autoionisation. Orbitals of like energies are listed together. Atoms beyond Ne have that basis uncontracted, and SBKJC core potentials, after Huo and Kim (Chem. Phys. Lett. 319, 576). Ionisation from those cores is left out.", "on_G₀W₀'s_levels": "The same sum, on ωB97X-D3(BJ)'s orbitals in that basis, with their binding energies from PySCF's G₀W₀ (density-fitted, by analytic continuation), and with no level moved. Each estimates a band of the photoelectron spectrum, without spin–orbit coupling, though beyond about 20 eV a real band often breaks up into satellites. Levels that DFT puts deeper than 40 eV only keep DFT's energies, and are marked so. A level's make-up is Löwdin's, in the free atoms' orbitals. Each spin has levels of its own, which only roughly stand for the ion's multiplets.", "dipole_and_polarisability": "ωB97M-V without its VV10 term, in PySCF, with all electrons in x2c-TZVPPall and diffuse functions. The polarisability is the electronic part alone, from the dipole in small static fields."}, "checks_against_measurements": ["On 13 measured peak cross sections of main-group molecules (etchants, CO2 and halides of Si, Ga, Ge and Sn), BEB on Hartree–Fock's levels is off by a mean of 1.54 Å² (20.6%), and it misses the limits that were set beforehand (20% in values, 50% in their differences, and 85% of those with the right sign). Its mean signed error is -9.8%, and its largest is 3.71 Å². Its differences between related molecules are 38% off, and 10 of the 11 that are clearly not zero have the right sign. On those 13, BEB on G₀W₀'s levels is off by 22.7%, and misses the limits too. On 7 more (alcohols, oxides of nitrogen and C2H2), which are too few to judge, the two are off by 12.5% and 20.6%, or 16.1% and 19.5% with a rough value for SiMe4.", "The rates, and the cross sections away from the peak, aren't checked.", "On 240 measured photoelectron bands up to 20 eV, of 50 small closed-shell molecules with no metal (matched in order), G₀W₀ is off by a mean of 0.24 eV (1.6%) and at most 1.0 eV, which passes the limit of 3% that was set beforehand. On 58 measured first bands of closed shells, many with heavy atoms, G₀W₀ is off by a mean of 0.15 eV (1.3%) and at most 0.5 eV, which passes the limit of 3% that was set beforehand. Radicals' aren't checked.", "On 16 measured polarisabilities (of hydrides, halides, three metallocenes and OsO4), ωB97M-V is off by a mean of 0.31 Å³ (3.6%), which passes the limit of 6% that was set beforehand, as do its trends. It had no case like this one, so this counts as unchecked."], "vertical_ionisation_energy_eV": {"ωB97M-V": 8.63, "PBE0-D3(BJ)": 8.73, "r²SCAN-D4": 8.71, "B2GP-PLYP-D3(BJ)": 8.64, "CCSD(T)": 8.65}, "Hartree–Fock_orbitals_[binding_eV,kinetic_eV,electrons]": [[9.7, 18.2, 1, "moved to the ionisation energy"], [11.4, 19.4, 2], [11.8, 18.8, 4], [12.3, 17.9, 2], [12.5, 17.6, 2], [12.9, 15.5, 1], [13.8, 14.4, 1], [14.2, 16.9, 2], [14.6, 17.2, 2], [17.8, 14.1, 1], [19.0, 13.1, 1], [28.5, 13.5, 4], [29.6, 11.3, 2]], "BEB_cross_section_Å²": {"10 eV": 0.179, "12 eV": 0.557, "15 eV": 2.72, "20 eV": 6.55, "30 eV": 11.1, "50 eV": 14.1, "70 eV": 14.3, "100 eV": 13.3, "200 eV": 9.94, "500 eV": 5.54, "1000 eV": 3.28}, "its_peak": {"eV": 62, "Å²": 14.4}, "BEB_rate_coefficient_for_Maxwellian_electrons_m³_per_s": {"kT = 2 eV": {"value": 4.5e-16, "with_the_methods'_highest_and_lowest_ionisation_energies": [4.3e-16, 4.5e-16]}, "kT = 3 eV": {"value": 3.6e-15, "with_the_methods'_highest_and_lowest_ionisation_energies": [3.5e-15, 3.6e-15]}, "kT = 5 eV": {"value": 2.3e-14, "with_the_methods'_highest_and_lowest_ionisation_energies": [2.3e-14, 2.3e-14]}, "kT = 10 eV": {"value": 1.1e-13, "with_the_methods'_highest_and_lowest_ionisation_energies": [1.1e-13, 1.1e-13]}}, "on_G₀W₀'s_levels": {"G₀W₀_levels_[binding_eV,kinetic_eV,electrons,make-up]": [[8.9, 18.2, 1, "47% Br 4p, 30% Si 3p"], [10.9, 19.7, 2, "100% Br 4p"], [11.2, 18.9, 4, "99% Br 4p"], [11.8, 17.9, 4, "99% Br 4p"], [12.3, 15.2, 1, "81% Br 4p"], [12.8, 14.5, 1, "69% Br 4p, 27% Si 3p"], [13.6, 17.1, 4, "75% Br 4p"], [16.7, 14.0, 1, "51% Br 4p, 31% Si 3s"], [17.3, 13.4, 1, "45% Br 4p, 38% Si 3s"], [24.5, 13.7, 4, "87% Br 4s"], [25.3, 11.4, 2, "78% Br 4s"]], "BEB_cross_section_Å²": {"10 eV": 0.125, "12 eV": 0.786, "15 eV": 3.48, "20 eV": 7.66, "30 eV": 12.6, "50 eV": 15.7, "70 eV": 15.8, "100 eV": 14.6, "200 eV": 10.8, "500 eV": 5.96, "1000 eV": 3.53}, "its_peak": {"eV": 60, "Å²": 15.9}, "BEB_rate_coefficient_for_Maxwellian_electrons_m³_per_s": {"kT = 2 eV": 5.3e-16, "kT = 3 eV": 4.3e-15, "kT = 5 eV": 2.7e-14, "kT = 10 eV": 1.3e-13}, "agreement": "Its first level, at 8.95 eV, is 3% above ωB97M-V's vertical ionisation energy without its spin–orbit shift. Its peak is 11% above that on Hartree–Fock's levels, and its rate at kT = 3 eV is 20% above theirs."}, "in_ωB97M-V": {"dipole_moment_D": 0.5, "mean_polarisability_Å³": 14.0}, "atoms_in_ωB97X-D3(BJ)_Å": "Si 0.000 0.000 0.000; Br 1.805 1.085 0.644; Br -1.076 1.193 -1.507; Br 0.579 -1.938 -0.871", "run_times": ["ωB97X-D3(BJ) relaxations of a neutral species, with its vibrations, and its single points in four functionals and with spin–orbit coupling, and its ions at that structure, its Hartree–Fock orbitals and its dipole in small fields, in PySCF (4 atoms): 545 s on 4 vCPUs (AMD EPYC).", "ωB97X-D3(BJ) single points of a neutral and its cation, with the neutral's Hartree–Fock orbitals and G0W0 levels, in PySCF (4 atoms): 89 s on 4 vCPUs (AMD EPYC)."]}